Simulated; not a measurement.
{"formula": "KIO3", "space_group": "R3m", "property": "band gap", "method": {"name": "HSE06, without phonons or spin–orbit coupling, but for the values that name the coupling", "program": "dft", "known_error": "In our tests on 150 semiconductors to which it gave 1 to 4 eV, HSE06 missed the measured gap by 0.3 eV on average, and was up to about 1 eV too narrow in ionic ones."}, "notes": ["The change that spin–orbit coupling makes to the gap is from HSE06 made self-consistent with it.", "In our tests on 16 gaps under 4 eV, HSE06 with the coupling was 0.2 eV narrower than measured on average, and it can be 1 eV narrower in an ionic crystal.", "Coordinates of k are in the reciprocal axes of the conventional cell."], "structure": {"cell": {"a": 6.24, "c": 7.95}, "sites": [["K", "3a", 0, 0, 0], ["I", "3a", 0, 0, 0.5043], ["O", "9b", 0.1484, 0.8516, 0.3963]], "relaxed_in": "r²SCAN", "starting_structure": "a calculated one from the Materials Project"}, "values": {"band_gap_eV": 3.63, "gap_type": "direct", "valence_top_at": "zone-boundary point k = (0, 0, 1.5)", "conduction_bottom_at": "zone-boundary point k = (0, 0, 1.5)", "least_direct_gap_eV": 3.63, "band_gap_with_spin_orbit_eV": 3.39, "least_direct_gap_with_spin_orbit_eV": 3.39}, "measured": ["Measured on KIO3 (P1): optical gap 4.02 eV (single crystal, 298 K, optical absorption edge)."], "ground_state": {"method": "r²SCAN", "program": "dft", "energy_above_hull_meV_per_atom": 8, "band_gap_eV": 2.93, "band_gap_with_spin_orbit_eV": 2.7, "magnetic_order": "none"}, "notes_on_the_results": {"notes": ["The remaining notes are on the crystal's structure and ground state.", "The crystal lies 8 meV per atom above another structure of this formula, one from the Materials Project in space group P1."]}, "run_times": {"this_property": ["HSE06 single point with band energies, 2 runs (5 atoms, bands at 1 k-point): 7 s (54 k-points) and 9 s (108 k-points) on 16 vCPUs (AMD EPYC).", "HSE06+SOC single point with band energies (5 atoms, 54 k-points, bands at 1 k-point): 39 s on 16 vCPUs (AMD EPYC).", "Together these used 15 vCPU-minutes."]}}